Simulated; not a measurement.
{"material": "amorphous Ge₂₁Te₇₉", "nominal_atomic_percent": {"Ge": 21.0, "Te": 79.0}, "how_its_cells_were_made": "A learned potential (a NEP) cooled 6 melts of about 100 atoms (starting temperature 1200 K) at 0.7 K/ps, under 0.3 GPa, and another, PET-MAD, annealed them. VASP, in r²SCAN+rVV10 without spin, then relaxed each glass's atoms and volume at 0 K. The melts were cooled under a load, which was chosen to bring six trial glasses near their measured densities. So fast a quench leaves more disorder than a real glass has, and the composition may really crystallise or unmix.", "cell": "Number 4 of 6. One cell's values scatter about the glass's.", "atoms_in_the_cell": {"Ge": 21, "Te": 79}, "structure": {"method": "A learned potential's quench, last relaxed in r²SCAN+rVV10 by our DFT code.", "cubic_cell_side_angstrom": 15.151, "positions_angstrom": {"Ge": [[4.91, 13.13, 12.68], [14.74, 10.89, 7.47], [13.77, 7.48, 5.0], [9.93, 8.8, 3.35], [0.29, 11.78, 3.14], [2.13, 1.28, 13.66], [9.81, 15.11, 1.76], [4.21, 4.8, 2.96], [8.6, 3.74, 11.72], [3.59, 11.54, 2.02], [2.83, 8.22, 0.56], [4.35, 10.39, 14.75], [13.52, 11.46, 14.69], [12.16, 14.84, 13.73], [12.29, 11.09, 4.61], [8.33, 2.66, 8.54], [11.95, 1.16, 4.99], [8.95, 7.42, 11.28], [0.92, 5.64, 10.4], [5.1, 4.81, 6.75], [2.34, 9.78, 10.99]], "Te": [[7.43, 0.23, 0.66], [0.37, 1.48, 6.78], [7.35, 5.85, 12.61], [9.62, 11.15, 4.44], [9.89, 12.55, 1.18], [0.64, 10.73, 0.8], [4.89, 6.45, 0.88], [14.47, 13.69, 13.34], [3.11, 3.14, 6.27], [10.11, 2.91, 13.68], [6.8, 13.72, 8.39], [2.57, 14.18, 7.64], [6.76, 2.26, 10.57], [2.33, 13.27, 3.64], [5.68, 12.43, 5.53], [14.67, 4.22, 6.44], [8.75, 8.86, 1.02], [2.69, 7.65, 12.76], [10.25, 13.08, 13.6], [8.97, 3.15, 2.76], [11.76, 5.77, 0.8], [12.15, 8.19, 7.06], [4.17, 4.14, 12.52], [14.31, 8.59, 8.76], [14.11, 3.02, 12.7], [5.55, 8.65, 13.02], [14.36, 10.22, 12.41], [4.84, 1.03, 7.06], [3.17, 9.17, 3.15], [13.27, 13.18, 9.88], [11.89, 1.71, 7.51], [2.67, 11.73, 13.01], [6.44, 12.07, 14.55], [11.46, 6.72, 11.64], [10.18, 4.16, 9.66], [12.54, 8.89, 2.95], [12.1, 0.97, 0.87], [10.44, 13.14, 10.24], [5.01, 9.86, 10.33], [9.46, 0.35, 7.93], [9.2, 6.73, 4.82], [11.54, 7.83, 14.17], [14.94, 7.61, 13.16], [1.06, 12.22, 9.18], [4.64, 0.53, 13.32], [1.61, 5.7, 3.33], [5.72, 0.1, 4.58], [11.9, 3.41, 3.47], [9.66, 0.02, 4.41], [5.02, 6.56, 4.87], [11.63, 5.46, 5.51], [11.96, 1.48, 11.76], [2.5, 1.6, 2.33], [8.62, 7.29, 8.69], [6.32, 9.53, 6.36], [2.02, 7.15, 8.39], [3.45, 14.94, 10.21], [0.93, 0.05, 0.47], [6.13, 9.01, 2.15], [4.07, 10.45, 7.67], [14.08, 4.34, 9.14], [8.98, 4.84, 0.55], [8.57, 9.78, 12.29], [12.56, 12.23, 7.23], [2.05, 3.86, 14.21], [13.12, 12.92, 2.76], [4.59, 6.0, 9.08], [10.72, 10.38, 10.52], [2.88, 3.67, 10.06], [14.31, 0.01, 4.62], [7.04, 13.24, 11.04], [8.45, 10.02, 8.25], [0.55, 6.79, 0.85], [1.04, 1.38, 11.2], [6.17, 12.0, 2.75], [6.49, 2.82, 1.16], [7.51, 3.88, 6.38], [0.36, 3.27, 2.8], [0.47, 9.93, 5.17]]}}, "density": {"method": "The volume that VASP's r²SCAN+rVV10 gave after the learned potential's quench.", "known_error": "It was about 4% under the measured density in 32 chalcogenide glasses and films.", "g_per_cm3": 5.54}, "thermal_conductivity": {"method": "Calculated by the harmonic theory of Allen and Feldman, in r²SCAN+rVV10 without spin, by our plane-wave PAW DFT code. That relaxed the cell's atoms again at its volume, to 0.003 eV/Å, and found its force constants by perturbation theory, at 300 eV and Γ. They were interpolated to 4×4×4 wavevectors. The long-ranged forces of the Born charges are left out in this cell, where the filled and empty levels at that k-point, which may be a defect's, lie within 0.5 eV, and the levels there are smeared by 0.05 eV. A mode's diffusivity sums its couplings to the others by the heat flux, and we gave that sum's delta function a Gaussian's standard deviation of 0.27 meV, which is four spacings of the lower half of the modes. The modes have Bose–Einstein statistics, and the structure is frozen at every temperature. Anharmonicity, the long free paths of sound waves, any electrons' heat and a film's interfaces are left out.", "known_error": "It usually reads low, and it failed its check on changes. For about 35 chalcogenide glasses and films at room temperature, it gave a median of about 0.75 of the measured value, and 0.6 to 1.15 for eight in ten. Most bulk selenides read about 0.7, as did Ge₂Sb₂Te₅, the best-measured film, while one laboratory's films and two Te-rich glasses mostly read high. It followed the changes among bulk Ge–Ga–Se glasses, but among like tellurides it did worse than assuming none. Other temperatures are unchecked, and many such glasses soften or crystallise below 600 K.", "at_300_k_w_per_m_k": 0.125, "along_x_y_and_z_at_300_k_w_per_m_k": [0.121, 0.132, 0.123], "by_temperature_w_per_m_k": {"100 K": 0.119, "150 K": 0.123, "200 K": 0.124, "250 K": 0.125, "300 K": 0.125, "400 K": 0.126, "500 K": 0.126, "600 K": 0.126}}, "run_times": ["r²SCAN+rVV10 relaxation, perturbation theory and Allen–Feldman sums in our DFT code (100 atoms): 3,493 s on 16 vCPUs (AMD EPYC)."]}